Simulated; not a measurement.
{"formula": "La4CuNiO8", "space_group": "C2/m", "property": "magnetic ground state among collinear orders", "method": {"name": "r²SCAN+U (U = 3 eV on Cu and 2.4 eV on Ni)", "program": "dft", "known_error": "On oxides and halides with a U in our tests, it told rightly whether a magnet has a net moment or is an antiferromagnet in 158 of 184, missed measured ordered moments by 0.3 μB on average, and gave an order to 10 of 11 that really have none. Its competing phases and elements may have used any of our builds. Put on one zero, their energies agreed within 0.13 meV per atom in nine of ten, but about one magnetic run in fifty ended in another state."}, "notes": ["The moments are spins alone, and a site's is that within a sphere whose radius is about 0.4 of its atom's shortest bond.", "A label such as O4 counts that element's sites, in the structure's order.", "In our tests on ten oxides and oxychlorides of divalent Cu, the gap in r²SCAN with a U missed measured ones by 0.4 eV on average, and was from 1.0 too narrow to 0.4 too wide.", "Where Cu is beyond divalent, the gap and the moments can be false: r²SCAN with a U gave both to LaCuO₃, whose films are paramagnetic metals (Wang et al., arXiv:2504.07369, 2025)."], "caution": "Some of these results are doubtful; see the notes after them.", "values": {"magnetic_order": "antiferromagnetic", "kind_of_order_is_decided_in_this_method": true, "net_moment_μB_per_formula_unit": 0.0, "site_moments_μB": {"Cu": [0.6, -0.6], "Ni": [1.58, -1.58], "O4": [0.05, -0.05]}, "list_of_orders": [{"order": "the ground state's order (spins opposed in all of the Cu–Ni pairs at 3.85 Å, all of the Cu–Cu pairs at 3.86 Å, all of the Ni–Ni pairs at 3.86 Å and half of the Cu–Cu pairs at 6.96 Å)", "energy_meV_per_magnetic_atom": -179}, {"order": "spins opposed in half of the Cu–Ni pairs at 3.85 Å, all of the Cu–Cu pairs at 3.86 Å, all of the Ni–Ni pairs at 3.86 Å and half of the Cu–Cu pairs at 6.96 Å", "energy_meV_per_magnetic_atom": -139}, {"order": "spins opposed in all of the Cu–Ni pairs at 3.85 Å, none of the Cu–Cu pairs at 3.86 Å, none of the Ni–Ni pairs at 3.86 Å and all of the Cu–Cu pairs at 6.96 Å", "energy_meV_per_magnetic_atom": -99}, {"order": "Cu opposed to Ni (spins opposed in all of the Cu–Ni pairs at 3.85 Å, none of the Cu–Cu pairs at 3.86 Å, none of the Ni–Ni pairs at 3.86 Å and none of the Cu–Cu pairs at 6.96 Å)", "energy_meV_per_magnetic_atom": -98}, {"order": "parallel spins", "energy_meV_per_magnetic_atom": 0}]}, "structure": {"cell": {"a": 13.375, "b": 3.851, "c": 7.687, "beta": 106.27}, "sites": [["La", "4i", 0.3591, 0, 0.6819], ["La", "4i", 0.3662, 0, 0.1879], ["Cu", "2a", 0, 0, 0], ["Ni", "2c", 0, 0, 0.5], ["O", "2b", 0, 0.5, 0], ["O", "2d", 0, 0.5, 0.5], ["O", "4i", 0.0075, 0, 0.7577], ["O", "4i", 0.1737, 0, 0.5742], ["O", "4i", 0.1886, 0, 0.1172]], "relaxed_in": "r²SCAN+U (U = 3 eV on Cu and 2.4 eV on Ni)", "starting_structure": "a calculated one from the Alexandria database"}, "ground_state": {"method": "r²SCAN+U", "program": "dft", "energy_above_hull_meV_per_atom": 21}, "notes_on_the_results": {"notes": ["By their coarse meshes of k-points, the list's energies can be several meV off.", "Spins are opposed in all of the Cu–Ni pairs at 3.84 Å and in all of the Cu–Cu pairs at 3.85 Å. The pairs that O bridges at over 140° are Cu–O–Ni at 3.84 Å (174°), all opposed; Cu–O–Cu at 3.85 Å (180°), all opposed; and Ni–O–Ni at 3.85 Å (180°), all opposed.", "This is the lowest state found from ten collinear starts. The list's distances and energies, per Cu or Ni atom, are from rougher runs with fewer k-points, on the structure relaxed from parallel spins. With the two compared states relaxed and with the full k-points, this state lies 179 meV per Cu or Ni atom below parallel spins. The list leaves out further states, from −94 up. In the list, the state at 0 is a metal.", "The electrons with a U may settle in several states, and this is the lowest that a search found in this cell."]}}